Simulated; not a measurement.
{"formula": "Er2Si2O7", "space_group": "C2/m", "property": "Seebeck coefficient against doping and temperature", "of": {"carriers": "holes"}, "method": {"name": "Boltzmann equation at a constant relaxation time, on r²SCAN's bands with spin–orbit coupling", "program": "VASP 6.6.1 and BoltzTraP2 26.3.1", "known_error": "In our only tests with gaps over 1 eV in r²SCAN, on three oxides and TiCoSb, whose gaps reach 2.2 eV, it fell short of all 14 measured coefficients, typically by a third."}, "notes": ["The bands are VASP's, with its own PAW files, since our DFT code can't give spin–orbit coupling with the PAW files that we made to hold 4f in the core. So their gap without the coupling can differ from the ground state's.", "BoltzTraP2 interpolated the bands from 185 k-points that symmetry leaves distinct, and misses further points near the edges by about 1 meV.", "Each mass is that of one parabolic band with as many holes and the same conductivity or Seebeck coefficient.", "The values without an axis are for grains of all orientations side by side. In so low a symmetry the axes are the conductivity's principal ones, which are found anew at each doping and temperature.", "While one sign of carrier conducts, the coefficient depends on how the relaxation time changes with energy, and not on its length. The second set of values has scattering in proportion to the density of states, which in doped crystals missed measurements by more, nearly always falling short, and sometimes had the wrong sign.", "Doping only moves the Fermi level in the static crystal's bands, which is crude at 10²¹ per cm³. Phonon drag and polarons are left out, and whether the crystal can be so doped or so heated isn't calculated.", "The remaining notes are on the crystal's structure and ground state.", "Er is calculated as trivalent, with its 4f electrons held in the core, so their moment and levels are left out. Its PAW file is pslibrary's, regenerated with an added f projector that was set by agreement with VASP.", "The gap in r²SCAN is usually too narrow, but the 4f levels that are left out, above all Pr's and Tb's, can really lie inside a wide gap, and make the real one narrower still."], "caution": "Some of these results are doubtful; see the notes after them.", "structure": {"cell": {"a": 6.809, "b": 8.89, "c": 4.724, "beta": 101.92}, "sites": [["Er", "4g", 0, 0.3069, 0], ["Si", "4i", 0.2195, 0, 0.4122], ["O", "2c", 0, 0, 0.5], ["O", "4i", 0.3826, 0, 0.7155], ["O", "8j", 0.2366, 0.1505, 0.2209]], "relaxed_in": "r²SCAN", "starting_structure": "a calculated one from the Materials Project"}, "values": {"net_doping_per_cm3": [1e+18, 1e+19, 1e+20, 1e+21], "seebeck_coefficient_microvolt_per_K": {"300 K": [686, 488, 295, 132], "600 K": [797, 598, 401, 214], "900 K": [847, 649, 451, 256]}, "seebeck_coefficient_with_scattering_by_density_of_states_microvolt_per_K": {"300 K": [605, 407, 214, 53], "600 K": [717, 518, 322, 139], "900 K": [785, 587, 389, 200]}, "seebeck_coefficient_by_axis_microvolt_per_K": {"best conducting": {"300 K": [673, 476, 283, 129], "600 K": [785, 587, 390, 202], "900 K": [829, 631, 433, 237]}, "second": {"300 K": [699, 501, 306, 143], "600 K": [818, 620, 422, 232], "900 K": [870, 672, 474, 279]}, "third": {"300 K": [714, 516, 321, 130], "600 K": [806, 608, 410, 223], "900 K": [865, 667, 469, 276]}}, "conductivity_over_relaxation_time_1e18_per_ohm_m_s": {"300 K": [0.0085, 0.085, 0.84, 7.0], "600 K": [0.0056, 0.056, 0.55, 5.0], "900 K": [0.0041, 0.041, 0.41, 3.9]}, "conductivity_over_relaxation_time_by_axis_1e18_per_ohm_m_s": {"best conducting": {"300 K": [0.016, 0.16, 1.5, 12], "600 K": [0.0096, 0.095, 0.94, 8.4], "900 K": [0.0066, 0.066, 0.65, 6.1]}, "second": {"300 K": [0.005, 0.05, 0.49, 4.7], "600 K": [0.0037, 0.037, 0.37, 3.5], "900 K": [0.0031, 0.031, 0.31, 2.9]}, "third": {"300 K": [0.0048, 0.048, 0.48, 4.2], "600 K": [0.0035, 0.035, 0.34, 3.1], "900 K": [0.0027, 0.027, 0.27, 2.6]}}, "fermi_level_below_the_valence_band_top_eV": {"300 K": [-0.14, -0.08, -0.02, 0.06], "600 K": [-0.36, -0.24, -0.12, 0.01], "900 K": [-0.6, -0.42, -0.24, -0.05]}, "conductivity_mass_in_electron_masses": {"300 K": [3.3, 3.3, 3.4, 4.0], "600 K": [5.0, 5.0, 5.1, 5.7], "900 K": [6.8, 6.8, 6.9, 7.3]}, "seebeck_mass_in_electron_masses": {"300 K": [4.4, 4.4, 4.5, 5.1], "600 K": [5.2, 5.2, 5.3, 5.4], "900 K": [5.2, 5.2, 5.2, 5.1]}, "highest_power_factor_over_relaxation_time_1e10_W_per_m_K2_s": {"300 K": 12, "600 K": 23, "900 K": 25}, "doping_at_that_power_factor_per_cm3": {"300 K": 9e+20, "600 K": 1e+21, "900 K": 1e+21}, "seebeck_coefficient_at_that_power_factor_microvolt_per_K": {"300 K": 139, "600 K": 214, "900 K": 256}, "gap_of_these_bands_eV": 5.45}, "ground_state": {"method": "r²SCAN", "program": "our DFT code", "energy_above_hull_meV_per_atom": 0, "magnetic_order_without_4f_moments": "none"}, "notes_on_the_results": {"notes": ["The bands have a gap of 5.45 eV, against a gap of 5.45 eV without spin–orbit coupling. The 4f electrons of Er are held in the core. That leaves out their moments, which would scatter the carriers, and their levels, which may lie in the gap and trap them.", "Within 0.3 eV of their top, the valence bands have maxima at Γ (one valley), at the zone-boundary point k = (0, 0, 0.5) (one valley, 0.04 eV lower), at the zone-boundary point k = (0.5, 0.5, −0.5) (2 valleys, 0.15 eV lower), at the zone-boundary point k = (0, 0, 0.5) (one valley, 0.17 eV lower) and further off at other points. Here k is in the reciprocal axes of the conventional cell. Valleys with a barrier of under 15 meV between them count as one.", "The highest power factor is sought among the dopings of 10¹⁷ to 10²¹ per cm³ that give the coefficient the carriers' own sign, and leave the Fermi level within 0.5 eV of the gap. At 600 and 900 K it is still rising at one of those limits."]}, "run_times": {"this_property": ["VASP, r²SCAN single point, 2 runs (11 atoms): 35 s (36 k-points, light settings) and 1.9 min (160 k-points) on 4 vCPUs (AMD EPYC).", "VASP, r²SCAN single point with band energies (11 atoms, 75 k-points, bands at 119 k-points): 3.8 min on 4 vCPUs (AMD EPYC).", "VASP, r²SCAN+SOC single point with band energies, 3 runs (11 atoms, 75 k-points): from 7.8 min (bands at 40 k-points) to 15 min (bands at 89 k-points) on 16 vCPUs, summing to 33 min.", "BoltzTraP2, band interpolation and Boltzmann transport (11 atoms, 18 bands, 185 irreducible k-points): 6 s on 4 vCPUs (AMD EPYC).", "BoltzTraP2, band interpolation and search for valleys (11 atoms, 18 bands, 185 irreducible k-points): 3 s on 4 vCPUs (AMD EPYC).", "Together these used 9.1 vCPU-hours."]}}